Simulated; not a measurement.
{"formula": "Tl6I5Br", "space_group": "C2/m", "property": "Bader charges", "method": {"name": "r²SCAN+rVV10, with Bader's analysis of the density", "program": "our DFT code", "known_error": "In our tests on over 100 crystals, our DFT code's and VASP's mean charges of an element differed by 0.01 e in the median, and by about 0.3 e at most, in perchlorates, where our DFT code's match a calculation with all the electrons."}, "notes": ["A Bader charge is not an oxidation state: in a salt it's usually smaller, and in an alloy it also counts how the atoms share the space.", "Our own script averages the atoms' charges, and gives any maximum of the density on a bond between two like atoms of a non-metal or metalloid to those atoms.", "The values leave out spin–orbit coupling.", "The remaining notes are on the crystal's structure and ground state.", "Without spin–orbit coupling, the gap in r²SCAN+rVV10 of a halide of Tl or Pb is typically about 10% too narrow.", "With spin–orbit coupling a gap in r²SCAN+rVV10 is usually too narrow, so it needn't be nearer the real one than the gap without."], "values": {"mean_charges_e": {"Tl": 0.6, "I": -0.59, "Br": -0.67}, "mean_basin_volumes_Å3": {"Tl": 33.6, "I": 49.9, "Br": 39.8}}, "structure": {"cell": {"a": 8.412, "b": 14.686, "c": 8.444, "beta": 109.77}, "sites": [["Tl", "4i", 0.2644, 0, 0.7504], ["Tl", "8j", 0.2394, 0.3392, 0.7405], ["I", "2a", 0, 0, 0], ["I", "4g", 0, 0.3244, 0], ["I", "4h", 0, 0.1625, 0.5], ["Br", "2d", 0, 0.5, 0.5]], "relaxed_in": "r²SCAN+rVV10", "starting_structure": "a calculated one from the Alexandria database"}, "ground_state": {"method": "r²SCAN+rVV10", "program": "our DFT code", "energy_above_hull_meV_per_atom": 25, "magnetic_order": "none"}, "run_times": {"this_property": ["Our DFT code, r²SCAN+rVV10 single point with Bader charges (12 atoms, 100 k-points): 32 s on 16 vCPUs (Intel Xeon)."]}}